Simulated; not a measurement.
{"material": "amorphous Ge₄₀Se₆₀", "family": "infrared chalcogenide glasses", "design": {"base": "Ge", "second": "Se", "second_percent": 60, "third": null, "third_percent": 0, "fourth": null, "fourth_percent": 0}, "nominal_atomic_percent": {"Ge": 40.0, "Se": 60.0}, "method": "One cell of this glass, which learned potentials quenched from the melt and DFT then relaxed. One cell's values scatter about the glass's. The melts were cooled under a load, which was chosen to bring six trial glasses near their measured densities. So fast a quench leaves more disorder than a real glass has, and the composition may really crystallise or unmix. VASP then calculated the cells in r²SCAN+rVV10 at one k-point, without spin. A cell counts as relaxed if no force is over 0.15 eV/Å. A learned potential proposes how the ions follow a strain or a field, and directions in which it slides are pinned. That can leave one cell's modulus a fifth too high. The moduli are Voigt's averages, an upper bound. Neighbours are counted within 0.4 Å of the sum of their covalent radii but not across four-membered rings, and their means are over the atoms. The mean bond length averages each kind of bond's median. The formation energy is from the elements' crystals and molecules, whose runs had their own cutoff and k-meshes, with no correction. The electrons' responses are plain r²SCAN's. The spectrum is of independent electrons on a finer mesh, with the empty bands raised by HSE06's shift. Tauc's line is fitted where α is 100,000 to 400,000 per cm. The index is at 1550 nm, from that spectrum alone. The index leaves out the defects' absorption, below the Tauc gap or under 0.25 eV in r²SCAN. A nearly gapless cell's index can be a fifth from the others'.", "check_against_measurements": {"summary": "Against measurements on chalcogenide films and glasses, this method's mean error, and its root-mean-square error in a change, were: density 3% low and 4% (32 cases, and 1 with no value); Young's modulus 14% low and 20% (32 cases); index 7% high and 11% (18 cases); dielectric constant κ 4% high and 24% (8 cases, and 2 with no value); Tauc gap 22% low and 29% (27 cases). Over amorphous materials of all sorts, they were 1% high and 2% for 50 bond lengths, and 1% high and 13% for 53 coordination numbers. Between like materials the Tauc gap did no better than predicting no change. There were too few cases to judge dielectric constant κ. No formation energy or thermal conductivity was compared.", "properties": {"density": {"bar": "met", "least_change_taken_as_resolved": "10%"}, "Young's modulus": {"bar": "missed, with an error in a change of 20%, against a bar of 13% and 44% for predicting no change", "least_change_taken_as_resolved": "22%"}, "refractive index": {"bar": "missed, with an error in a change of 11%, against a bar of 3.5% and 22% for predicting no change", "least_change_taken_as_resolved": "13%"}, "mean bond length": {"bar": "missed, with an error in a change of 2.7% among films, against a bar of 2% and 22% for predicting no change", "least_change_taken_as_resolved": "4%"}, "mean coordination number": {"bar": "missed, with an error in a change of 13% (15% among films), against a bar of 10% and 69% for predicting no change", "least_change_taken_as_resolved": "17%"}}, "failed": {"Tauc gap, between like materials": "an error in a change of 29%, against a bar of 9% and 24% for predicting no change"}}, "atoms_in_the_cell": {"Ge": 40, "Se": 60}, "density_g_per_cm3": 4.41, "youngs_modulus_gpa": 22.178, "mean_coordination": 2.78, "mean_bond_length_angstrom": 2.405, "formation_energy_ev_per_atom": -0.174, "static_dielectric_constant": 12.789, "refractive_index": 2.815, "tauc_gap_ev": 1.161, "bulk_modulus_gpa": 16.925, "shear_modulus_gpa": 8.652, "electronic_dielectric_constant": 7.521, "hse06_gap_between_levels_at_gamma_ev": 1.01, "failures": [], "structure_from_the_learned_potential": {"cubic_cell_side_angstrom": 14.133, "positions_angstrom": {"Ge": [[0.606, 9.563, 9.3], [4.323, 8.352, 7.853], [4.771, 6.472, 4.98], [5.518, 11.654, 7.141], [1.567, 8.869, 1.799], [1.651, 1.117, 3.088], [11.177, 6.852, 5.433], [4.404, 10.874, 0.933], [7.304, 0.431, 13.639], [10.827, 11.944, 10.284], [11.141, 4.442, 12.78], [10.01, 12.403, 2.675], [9.202, 7.555, 13.128], [0.572, 2.674, 0.026], [12.258, 3.536, 6.274], [12.384, 0.578, 1.86], [4.425, 3.37, 11.215], [6.826, 0.168, 5.982], [3.678, 10.228, 4.409], [0.394, 1.452, 6.63], [7.687, 13.436, 10.069], [8.463, 3.225, 10.35], [4.919, 13.539, 12.881], [11.567, 9.235, 7.936], [2.911, 2.098, 13.95], [13.462, 0.489, 10.164], [13.124, 9.777, 11.17], [8.424, 3.297, 6.765], [8.108, 4.717, 4.711], [12.86, 8.791, 13.426], [3.667, 9.475, 11.601], [7.682, 1.869, 2.908], [9.869, 13.333, 8.246], [13.691, 6.476, 13.838], [7.845, 4.228, 13.753], [7.309, 10.791, 12.338], [2.735, 4.936, 2.441], [0.348, 4.521, 12.482], [10.521, 10.265, 4.785], [2.267, 6.756, 10.368]], "Se": [[6.824, 3.355, 8.444], [0.002, 10.274, 0.691], [12.682, 3.789, 11.118], [4.533, 7.358, 10.215], [10.601, 9.162, 0.064], [9.115, 12.375, 12.148], [13.432, 10.653, 7.601], [12.295, 5.046, 4.433], [6.335, 9.866, 8.385], [5.691, 12.041, 10.958], [9.028, 1.022, 6.229], [6.762, 11.004, 0.496], [10.904, 9.335, 10.272], [6.947, 1.334, 11.233], [0.605, 13.836, 8.16], [11.27, 12.499, 4.7], [3.27, 11.426, 6.403], [5.898, 1.853, 4.574], [0.704, 6.627, 1.838], [6.088, 5.116, 3.481], [2.521, 5.758, 4.715], [11.009, 0.807, 9.665], [3.764, 8.603, 0.94], [0.581, 3.25, 2.412], [6.933, 4.794, 11.652], [1.905, 4.395, 10.601], [10.351, 6.267, 11.505], [11.701, 6.902, 7.747], [0.292, 13.444, 2.666], [12.208, 8.67, 4.325], [12.911, 12.178, 11.531], [4.048, 4.127, 13.525], [9.458, 3.387, 3.22], [10.464, 3.98, 7.775], [5.469, 8.704, 4.322], [13.109, 1.095, 13.653], [9.558, 9.945, 6.927], [3.728, 1.144, 1.835], [4.228, 12.013, 2.965], [11.351, 12.672, 0.817], [5.42, 6.182, 7.169], [5.592, 13.948, 8.034], [2.51, 10.799, 9.812], [7.956, 13.686, 2.581], [11.975, 5.163, 0.714], [0.986, 7.35, 8.49], [9.681, 2.736, 13.489], [6.997, 12.055, 5.332], [12.525, 1.399, 5.326], [3.102, 12.085, 13.535], [3.245, 0.925, 11.85], [1.463, 9.486, 4.072], [0.067, 3.611, 7.624], [8.964, 10.27, 3.007], [1.719, 7.99, 12.266], [6.447, 2.621, 0.875], [2.407, 1.451, 5.307], [8.204, 6.278, 0.773], [7.557, 8.563, 11.626], [8.851, 6.946, 4.97]]}}, "structure_relaxed_by_dft": {"cubic_cell_side_angstrom": 14.224, "positions_angstrom": {"Ge": [[0.596, 9.636, 9.355], [4.306, 8.372, 7.797], [4.734, 6.446, 4.987], [5.584, 11.617, 7.149], [1.568, 8.95, 1.777], [1.716, 1.241, 3.197], [11.166, 6.867, 5.471], [4.513, 10.939, 0.941], [7.724, 0.498, 13.784], [10.745, 11.995, 10.527], [11.305, 4.496, 12.794], [9.964, 12.493, 2.62], [9.308, 7.582, 13.178], [0.639, 2.661, 0.065], [12.248, 3.557, 6.253], [12.534, 0.565, 1.916], [4.504, 3.567, 11.438], [6.84, 0.213, 6.178], [3.683, 10.299, 4.419], [0.3, 1.452, 6.676], [7.605, 13.545, 9.874], [8.498, 3.216, 10.259], [5.244, 13.684, 13.125], [11.634, 9.264, 7.949], [3.05, 2.28, 14.203], [13.53, 0.419, 10.25], [13.213, 9.839, 11.224], [8.324, 3.315, 6.725], [8.127, 4.695, 4.653], [12.955, 8.792, 13.473], [3.722, 9.489, 11.614], [7.204, 1.933, 2.931], [10.034, 13.375, 8.405], [13.854, 6.494, 13.88], [7.898, 4.283, 13.538], [7.467, 10.835, 12.449], [2.657, 4.972, 2.476], [0.477, 4.507, 12.572], [10.573, 10.351, 4.791], [2.24, 6.778, 10.415]], "Se": [[6.778, 3.35, 8.47], [14.174, 10.31, 0.675], [12.87, 3.821, 11.18], [4.509, 7.419, 10.184], [10.739, 9.077, 0.154], [9.381, 12.21, 12.571], [13.527, 10.673, 7.623], [12.33, 5.1, 4.447], [6.34, 9.813, 8.387], [5.872, 12.114, 11.107], [9.045, 1.002, 6.453], [6.871, 10.98, 0.528], [11.013, 9.386, 10.313], [7.11, 1.25, 11.239], [0.515, 13.894, 8.179], [11.251, 12.595, 4.662], [3.32, 11.537, 6.413], [5.75, 1.97, 5.195], [0.676, 6.716, 1.837], [6.059, 5.114, 3.485], [2.46, 5.797, 4.761], [11.066, 0.744, 9.929], [3.779, 8.683, 0.939], [0.533, 3.301, 2.461], [7.047, 4.936, 11.442], [1.946, 4.398, 10.602], [10.527, 6.354, 11.552], [11.59, 6.908, 7.822], [0.431, 13.616, 2.681], [12.271, 8.717, 4.458], [12.966, 12.262, 11.567], [3.809, 4.485, 13.677], [9.277, 3.294, 3.161], [10.452, 3.985, 7.736], [5.426, 8.715, 4.389], [13.253, 1.096, 13.772], [9.639, 10.063, 6.963], [3.867, 1.474, 2.067], [4.324, 12.062, 2.988], [11.552, 12.725, 0.891], [5.381, 6.185, 7.192], [5.625, 13.852, 8.262], [2.51, 10.851, 9.883], [7.977, 13.857, 2.444], [12.123, 5.166, 0.662], [0.886, 7.39, 8.593], [9.788, 2.821, 13.369], [7.06, 12.22, 5.388], [12.583, 1.434, 5.278], [3.315, 12.301, 13.68], [3.546, 1.062, 12.17], [1.454, 9.605, 4.047], [14.153, 3.607, 7.671], [9.033, 10.274, 3.016], [1.822, 7.963, 12.379], [6.539, 2.618, 0.324], [2.373, 1.48, 5.468], [8.263, 6.238, 0.638], [7.679, 8.619, 11.663], [8.853, 6.935, 4.962]]}}, "run_times": ["melt and quench on a learned NEP in LAMMPS, and an anneal on PET-MAD-S 1.6, 6 runs (100 atoms): 774 to 871 s each on 4 vCPUs (AMD EPYC, Intel Xeon).", "r²SCAN+rVV10 relaxation in VASP, 6 runs (100 atoms): 410 to 1,213 s each on 16 vCPUs (AMD EPYC, Intel Xeon).", "r²SCAN response to a field in VASP, 4 runs (100 atoms): 909 to 3,490 s each on 16 vCPUs (AMD EPYC, Intel Xeon).", "r²SCAN+rVV10 force constants in VASP, 4 runs (100 atoms): 427 to 742 s each on 16 vCPUs (AMD EPYC, Intel Xeon).", "r²SCAN+rVV10 elastic constants in VASP, 6 runs (100 atoms): 644 to 2,364 s each on 16 vCPUs (AMD EPYC, Intel Xeon).", "HSE06 levels in VASP, 4 runs (100 atoms): 181 to 262 s each on 16 vCPUs (AMD EPYC, Intel Xeon).", "r²SCAN optical spectrum in VASP, 4 runs (100 atoms): 479 to 641 s each on 16 vCPUs (AMD EPYC, Intel Xeon)."]}